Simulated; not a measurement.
{"formula": "Y2MnO2Se2", "space_group": "C2/m", "property": "refractive index and optical absorption", "method": {"name": "r²SCAN by independent particles, moved to HSE06's gap, without excitons, local fields, phonons or spin–orbit coupling", "program": "dft", "known_error": "We have no test on magnets, and in our tests on 54 other crystals with direct gaps over 1.2 eV, it missed the refractive index measured below the gap by 3% on average."}, "notes": ["In a magnet one shift for all transitions is crude, and those within an ion's own shell, which colour many such crystals, are missing.", "The onsets share the error of HSE06's gap. In our tests on 44 magnetic insulators of 3d metals, HSE06 missed the measured gap, mostly an edge of absorption, by 0.7 eV on average, and was usually too wide.", "The remaining notes are on the crystal's structure and ground state.", "r²SCAN can choose the wrong magnetic order, or give one to a crystal that really has none."], "caution": "The crystal's structure or ground state is in some doubt; see the notes after the results.", "values": {"refractive_index_at_long_wavelengths": 2.45, "electronic_permittivity": 6.02, "refractive_index_at_589_nm": 2.58, "refractive_index_at_589_nm_by_polarisation": {"nearly perpendicular to the bc plane": 2.42, "along b": 2.65, "at 4° from c": 2.68}, "birefringence_at_long_wavelengths": 0.195, "birefringence_at_589_nm": 0.254, "abbe_number": 14, "onset_of_direct_absorption_at_1_per_μm_eV": 3.11, "onset_above_band_gap_eV": 0.28, "onset_of_direct_absorption_at_10_per_μm_eV": 3.56, "direct_absorption_at_589_nm_per_μm": 0, "efficiency_of_an_ideal_solar_cell_0.5_μm_thick_by_direct_absorption_percent": 3.5}, "structure": {"cell": {"a": 11.307, "b": 3.773, "c": 6.975, "beta": 122.05}, "sites": [["Y", "4i", 0.1912, 0, 0.7504], ["Mn", "2a", 0, 0, 0], ["O", "4i", 0.2007, 0, 0.0827], ["Se", "4i", 0.4332, 0, 0.6671]], "relaxed_in": "r²SCAN", "starting_structure": "a calculated one from the Alexandria database"}, "ground_state": {"method": "r²SCAN", "program": "dft", "energy_above_hull_meV_per_atom": 72, "magnetic_order": "antiferromagnetic"}, "notes_on_the_results": {"notes": ["Every transition is moved up by 0.95 eV, which makes the least direct gap 2.88 eV, as in HSE06. The band gap in HSE06 is 2.84 eV, and without phonons nothing is absorbed between the two.", "The transition across r²SCAN's least direct gap is weak: its Kane energy 2|p|²/m is 0.05 eV, as a mean over polarisations. The first transition at that point whose mean Kane energy is 1 eV or more lies 1.78 eV higher.", "Some polarisation reaches 1 per μm at 3.07 eV, and at 3.27 eV all of them do, a spread of 0.20 eV. The first polarisation lies at 4° from c and the last at 31° from a, 83° apart.", "Up to 10 eV, the mean ε₂, smoothed by 0.1 eV, has a peak of 10 at 6.5 eV.", "Sunlight (AM1.5G) offers 2.8 mA/cm² above the band gap of 2.84 eV, of which a film 500 nm thick on a mirror, with no reflection at its front, absorbs 1.5. With only the radiative loss of a perfect absorber with that gap, a film's efficiency would be 3.5%.", "The remaining notes are on the crystal's structure and ground state.", "Another structure of this formula, one built by analogy with a form of Ce₂MnO₂Se₂, in space group P-4m2, lies 55 meV per atom below the crystal.", "Without a U, the gap in r²SCAN of a compound with moments on an open d shell can be several times too narrow."]}, "run_times": {"this_property": ["HSE06 single point with band energies (14 atoms, 36 k-points, bands at 9 k-points, spin-polarised): 63 s on 16 vCPUs (Intel Xeon).", "r²SCAN single point with independent-particle optics (14 atoms, 180 k-points, 162 bands, k·p interpolation between the k-points, spin-polarised): 2.2 min on 16 vCPUs (Intel Xeon).", "r²SCAN single point with independent-particle optics (14 atoms, 180 k-points, 1 k-point for the optics, 52 empty bands, spin-polarised): 47 s on 16 vCPUs (Intel Xeon).", "Together these used 65 vCPU-minutes."]}}